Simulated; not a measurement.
{"formula": "Mg2Ge3O8", "space_group": "C2/m", "property": "point defect", "of": {"defect": "interstitial Ge"}, "method": {"name": "HSE06 supercell at one k-point, with the atoms held where r²SCAN left them after a search in PBEsol, and corrected for its size", "program": "VASP 6.6.1, with our DFT code for the band gap and the permittivities, and pydefect 0.10.1 for the correction", "known_error": "This sort of defect wasn't checked systematically, but donors' levels deeper than 0.1 eV were 0.3 eV from measured ones on average, and anion vacancies' 0.5 eV."}, "notes": ["Charges from +4 to −2 were calculated, in a supercell of 78 atoms whose images lie 9.8 Å apart. There, at one mean-value k-point, away from Γ, VASP relaxed 27 defect structures with PBEsol, and then, with r²SCAN, the best at each charge that the defect held. A relaxation stops, often at its first step in the second functional, once it is predicted to gain under 4 meV more in the first or 8 meV in the second, and that gain is counted. One that runs out of steps may have up to 50 meV left. The size correction (after Kumagai and Oba) uses a static permittivity of 7.5 to 10.8 by axis.", "Each charge's spin was chosen at a k-point that splits degenerate levels, and in PBEsol unless another came close there, so a higher one may be the true one. Only its likeliest places were calculated, so a lower one may have been missed. Only the nearest neighbours are listed, so longer bonds may be left out.", "The remaining notes are on the crystal's structure and ground state.", "The gap in r²SCAN is typically 20 to 30% too narrow, by our tests."], "caution": "Some of these results are doubtful; see the notes after them.", "structure": {"cell": {"a": 9.912, "b": 5.691, "c": 4.882, "beta": 102.67}, "sites": [["Mg", "4i", 0.2874, 0, 0.8953], ["Ge", "2a", 0, 0, 0], ["Ge", "4h", 0, 0.2603, 0.5], ["O", "4i", 0.0999, 0, 0.3728], ["O", "4i", 0.3946, 0, 0.5992], ["O", "8j", 0.1135, 0.2262, 0.8697]], "relaxed_in": "r²SCAN", "starting_structure": "a calculated one from the Alexandria database"}, "values": {"host_band_gap_eV": 5.32, "stable_charges": null, "transition_levels": [{"charges": "+4/+2", "above_valence_band_eV": 2.9, "below_conduction_band_eV": 2.42}, {"charges": "+2/-1", "above_valence_band_eV": null, "below_conduction_band_eV": null}, {"charges": "-1/-2", "above_valence_band_eV": 4.48, "below_conduction_band_eV": 0.83}]}, "ground_state": {"method": "r²SCAN", "program": "our DFT code", "energy_above_hull_meV_per_atom": 37, "magnetic_order": "none"}, "notes_on_the_results": {"notes": ["VASP then ran HSE06 on seven of the defect's structures and on the perfect cell, with the atoms held. Those are the states that were stable in r²SCAN or might become so, and the hybrid hasn't tested any other charge. The valence-band top is the perfect cell's highest level, moved by r²SCAN's step from its k-point to the true top, and the gap of 5.3 eV is HSE06's by our DFT code.", "The study in r²SCAN has these doubts. The closed shell at a charge of 0 came out unstable beside a stable open one, from whose structure it wasn't started. So a lower form or spin of it may have been missed, and its energy and levels aren't settled. The hybrid ran only on its structures, so a level beside a charge of 0 isn't settled here either.", "As the Fermi level rises through the gap, the defect's charge seems to go from +4 to +2, then −1, then −2. (+4/+2) lies 2.90 eV above the valence-band top and 2.42 eV below the conduction-band bottom. It takes more than one electron at once (negative U), and there the charge +3 lies 0.71 eV higher. (+2/−1) isn't settled, and came out 4.41 eV above the valence-band top and 0.91 eV below the conduction-band bottom. It takes more than one electron at once (negative U), and there the charge +1 lies 0.07 eV higher and 0 lies 0.15 eV higher. (−1/−2) lies 4.48 eV above the valence-band top and 0.83 eV below the conduction-band bottom.", "Counting from the valence-band top, the study from r²SCAN's energies, in the same gap, has (+4/+2) at 2.83 eV; (+2/+1) at 4.34 eV; (+1/−1) at 4.36 eV; (−1/−2) at 4.56 eV. Not all of that study's levels are settled.", "At a charge of +2, it has 4 O at 1.88 to 2.14 Å, and one Mg atom has moved 0.9 Å away from it. At a charge of +4, it has 6 O at 1.89 Å, and 2 Mg atoms have moved 0.8 Å away from it. At a charge of −1, with one unpaired electron and 67% of the atoms' spin on three Ge and two O, it has 1 O at 1.79 Å, and one O atom has moved 1.3 Å off its site. At a charge of −2, it has 1 O at 1.80 Å, and one O atom has moved 1.4 Å off its site.", "HSE06 often makes so wide a gap too narrow, by a few tenths of an eV or, in the widest, by over 2 eV, so levels may lie further from one edge or both than is given, and one just inside the true gap may be missed."]}, "run_times": {"this_property": ["Our DFT code, r²SCAN single point (13 atoms, 64 k-points): 5 s on 4 vCPUs (AMD EPYC 9R45).", "Our DFT code, HSE06 single point with band energies (13 atoms, 48 k-points, bands at 1 k-point): 29 s on 16 vCPUs (AMD EPYC).", "Our DFT code, r²SCAN single point with band energies (13 atoms, 150 k-points, bands at 4 k-points): 8 s on 4 vCPUs (Intel Xeon Platinum 8488C).", "Our DFT code, r²SCAN DFPT Γ-point phonons, permittivity and Born charges with their ground state (13 atoms, 64 k-points, further k-points of its own for the field's response): 82 s on 4 vCPUs (Intel Xeon Platinum 8259CL).", "pydefect, finite-size charge corrections, 33 runs: 2 to 3 s each on 4 vCPUs (AMD EPYC), summing to 74 s.", "Its runs, timed or not, include those on the perfect crystal, and the semilocal search for the defect's structures."]}}